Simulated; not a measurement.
{"series": "surface segregation, as the strain changes (dopant: Sb; crystal: Si; face: (001)-2×1; cover: none)", "what_changes": "the strain", "about": "These values are gathered from the members' own records, and the series may have further members that aren't given here. A pair of members is compared in the methods that have both. The methods disagree on it if two put it in opposite orders, each by more than any stated margin, and it's otherwise too close to tell if one is within that margin. Signs are counted likewise. A percentage is null where the mean size is within the margin. Agreement between methods doesn't show that they're right.", "quantities": [{"quantity": "the segregation energy from a deep layer to the lowest site in the outermost layer of the atoms that it replaces, with any cover left in place, in eV", "methods_and_checks": ["Plane-wave PAW DFT on slabs in the DFT code, with no zero-point terms. The structures were relaxed with r²SCAN+rVV10, and any other method is a single point on those. This sort of step missed our check against measurements. Against 6 measured segregation enthalpies on Si(001) and Ge(001), r²SCAN+rVV10 was off by 0.29 eV on average (53% of their mean size), and too low in 4. On the same structures the error was 0.30 eV (53%) in HSE06-D3(BJ), 0.26 eV (47%) in rev-vdW-DF2, 0.28 eV (51%) in RPBE. Of 9 differences over 0.3 eV between those cases, r²SCAN+rVV10 had the right sign in 8, and was off by 0.39 eV (72%) on average. The references are all one laboratory's, from growth that may not have reached equilibrium, and no compound was checked. RPBE has no dispersion term, so can put a state that dispersion binds, as it does a large adsorbed molecule, far too high. The methods' agreement is therefore also counted without it. "], "members": [{"member": "strained by −3.0% in its plane", "note": "Its own record lists a doubt. On a finer k-mesh, r²SCAN+rVV10 gives -1.83 eV. The program warned of one of its states in HSE06-D3(BJ).", "r²SCAN+rVV10": -1.88, "HSE06-D3(BJ)": -1.77, "rev-vdW-DF2": -1.72, "RPBE": -1.77}, {"member": "strained by −1.5% in its plane", "note": "Its own record lists a doubt. On a finer k-mesh, r²SCAN+rVV10 gives -1.72 eV. Its deep reference's carrier lies at the surface, so the value depends on that depth. The program warned of one of its states in HSE06-D3(BJ).", "r²SCAN+rVV10": -1.8, "HSE06-D3(BJ)": -1.68, "rev-vdW-DF2": -1.65, "RPBE": -1.7}, {"member": "none", "note": "Its own record lists a doubt. Its deep reference's carrier lies at the surface, so the value depends on that depth. The program warned of one of its states in HSE06-D3(BJ).", "r²SCAN+rVV10": -1.69, "HSE06-D3(BJ)": -1.58, "rev-vdW-DF2": -1.56, "RPBE": -1.61}, {"member": "strained by +1.5% in its plane", "note": "Its own record lists a doubt. On a finer k-mesh, r²SCAN+rVV10 gives -1.5 eV. Its deep reference's carrier lies at the surface, so the value depends on that depth. The program warned of one of its states in HSE06-D3(BJ).", "r²SCAN+rVV10": -1.59, "HSE06-D3(BJ)": -1.47, "rev-vdW-DF2": -1.48, "RPBE": -1.51}, {"member": "strained by +3.0% in its plane", "note": "Its own record lists a doubt. In one of its states a bare dimer is flat, and the methods disagree on what that costs. Its deep reference's carrier is trapped far from the dopant, so the value depends on that depth. The program warned of one of its states in HSE06-D3(BJ).", "r²SCAN+rVV10": -1.5, "HSE06-D3(BJ)": -1.33, "rev-vdW-DF2": -1.38, "RPBE": -1.42}], "agreement": {"margin": 0.03, "all methods but RPBE": {"on_each_member's_sign": {"agree": 5, "disagree": 0}, "on_each_pair's_order": {"agree": 10, "disagree": 0}}, "all methods": {"on_each_member's_sign": {"agree": 5, "disagree": 0}, "on_each_pair's_order": {"agree": 10, "disagree": 0}}, "HSE06-D3(BJ) against r²SCAN+rVV10": {"on_each_member's_sign": {"agree": 5, "disagree": 0}, "on_each_pair's_order": {"agree": 10, "disagree": 0}, "mean_difference": 0.126, "mean_absolute_difference_as_percent_of_the_mean_size": 7.4, "mean_absolute_difference_in_changes_between_members_as_percent_of_their_mean_size": 13.4}, "rev-vdW-DF2 against r²SCAN+rVV10": {"on_each_member's_sign": {"agree": 5, "disagree": 0}, "on_each_pair's_order": {"agree": 10, "disagree": 0}, "mean_difference": 0.134, "mean_absolute_difference_as_percent_of_the_mean_size": 7.9, "mean_absolute_difference_in_changes_between_members_as_percent_of_their_mean_size": 13.4}, "RPBE against r²SCAN+rVV10": {"on_each_member's_sign": {"agree": 5, "disagree": 0}, "on_each_pair's_order": {"agree": 10, "disagree": 0}, "mean_difference": 0.09, "mean_absolute_difference_as_percent_of_the_mean_size": 5.3, "mean_absolute_difference_in_changes_between_members_as_percent_of_their_mean_size": 8.2}}}, {"quantity": "the segregation energy from a deep layer to the lowest site in the second outermost layer of the atoms that it replaces, with any cover left in place, in eV", "methods_and_checks": ["Plane-wave PAW DFT on slabs in the DFT code, with no zero-point terms. The structures were relaxed with r²SCAN+rVV10, and any other method is a single point on those. This sort of step missed our check against measurements. Against 6 measured segregation enthalpies on Si(001) and Ge(001), r²SCAN+rVV10 was off by 0.29 eV on average (53% of their mean size), and too low in 4. On the same structures the error was 0.30 eV (53%) in HSE06-D3(BJ), 0.26 eV (47%) in rev-vdW-DF2, 0.28 eV (51%) in RPBE. Of 9 differences over 0.3 eV between those cases, r²SCAN+rVV10 had the right sign in 8, and was off by 0.39 eV (72%) on average. The references are all one laboratory's, from growth that may not have reached equilibrium, and no compound was checked. RPBE has no dispersion term, so can put a state that dispersion binds, as it does a large adsorbed molecule, far too high. The methods' agreement is therefore also counted without it. "], "members": [{"member": "strained by −3.0% in its plane", "note": "Its own record lists a doubt. On a finer k-mesh, r²SCAN+rVV10 gives -0.55 eV. The program warned of one of its states in HSE06-D3(BJ).", "r²SCAN+rVV10": -0.61, "HSE06-D3(BJ)": -0.61, "rev-vdW-DF2": -0.54, "RPBE": -0.56}, {"member": "strained by −1.5% in its plane", "note": "Its own record lists a doubt. On a finer k-mesh, r²SCAN+rVV10 gives -0.48 eV. Its deep reference's carrier lies at the surface, so the value depends on that depth. The program warned of one of its states in HSE06-D3(BJ).", "r²SCAN+rVV10": -0.56, "HSE06-D3(BJ)": -0.56, "rev-vdW-DF2": -0.5, "RPBE": -0.53}, {"member": "none", "note": "Its own record lists a doubt. Its deep reference's carrier lies at the surface, so the value depends on that depth. The program warned of one of its states in HSE06-D3(BJ).", "r²SCAN+rVV10": -0.48, "HSE06-D3(BJ)": -0.48, "rev-vdW-DF2": -0.43, "RPBE": -0.46}, {"member": "strained by +1.5% in its plane", "note": "Its own record lists a doubt. On a finer k-mesh, r²SCAN+rVV10 gives -0.41 eV. Its deep reference's carrier lies at the surface, so the value depends on that depth. The program warned of one of its states in HSE06-D3(BJ).", "r²SCAN+rVV10": -0.44, "HSE06-D3(BJ)": -0.43, "rev-vdW-DF2": -0.46, "RPBE": -0.46}, {"member": "strained by +3.0% in its plane", "note": "Its own record lists a doubt. In one of its states a bare dimer is flat, and the methods disagree on what that costs. Its deep reference's carrier is trapped far from the dopant, so the value depends on that depth. The program warned of one of its states in HSE06-D3(BJ).", "r²SCAN+rVV10": -0.45, "HSE06-D3(BJ)": -0.41, "rev-vdW-DF2": -0.46, "RPBE": -0.47}], "agreement": {"margin": 0.03, "all methods but RPBE": {"on_each_member's_sign": {"agree": 5, "disagree": 0}, "on_each_pair's_order": {"agree": 7, "disagree": 0, "too_close_to_tell": 3}}, "all methods": {"on_each_member's_sign": {"agree": 5, "disagree": 0}, "on_each_pair's_order": {"agree": 6, "disagree": 0, "too_close_to_tell": 4}}, "HSE06-D3(BJ) against r²SCAN+rVV10": {"on_each_member's_sign": {"agree": 5, "disagree": 0}, "on_each_pair's_order": {"agree": 8, "disagree": 0, "too_close_to_tell": 2}, "mean_difference": 0.01, "mean_absolute_difference_as_percent_of_the_mean_size": 2.0, "mean_absolute_difference_in_changes_between_members_as_percent_of_their_mean_size": 20.0}, "rev-vdW-DF2 against r²SCAN+rVV10": {"on_each_member's_sign": {"agree": 5, "disagree": 0}, "on_each_pair's_order": {"agree": 7, "disagree": 0, "too_close_to_tell": 3}, "mean_difference": 0.03, "mean_absolute_difference_as_percent_of_the_mean_size": 8.3, "mean_absolute_difference_in_changes_between_members_as_percent_of_their_mean_size": 55.6}, "RPBE against r²SCAN+rVV10": {"on_each_member's_sign": {"agree": 5, "disagree": 0}, "on_each_pair's_order": {"agree": 6, "disagree": 0, "too_close_to_tell": 4}, "mean_difference": 0.012, "mean_absolute_difference_as_percent_of_the_mean_size": 5.5, "mean_absolute_difference_in_changes_between_members_as_percent_of_their_mean_size": 42.2}}}]}